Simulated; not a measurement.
{"formula": "C10H14LiN5O3", "space_group": "P-1", "property": "orbital make-up of the electronic states", "method": {"name": "r²SCAN+rVV10, with Löwdin's projections of the states", "program": "our DFT code", "known_error": "In our tests on 61 crystals, our DFT code and VASP agreed within 0.05 eV on a centre and 1 point on a share nine times in ten, but another choice of orbitals often changes a share by 10 to 60% of itself, and typically moves a centre by 0.1 eV, or by 0.3 for an early metal's d and 0.7 for a metal's p."}, "notes": ["Our DFT code projects the states on free atoms' orbitals, made orthogonal by Löwdin's method, and our own script averages over energy, so counts and shares are approximate.", "A shell's centre is the mean energy of the middle 80% of its filled states, over all its element's atoms, and its marks are the means around their 10% and 90% points. Its count includes its share of the bonds, so a formally empty shell has one too.", "Energies are from the valence-band top, and states are counted down to −12 eV. A shell may have gaps between its marks, so its centre is a mean and needn't be a level. Weight in a distant band can pull a mark far out, and the centre too.", "The shares of the highest filled and the lowest empty state are means over any states that are degenerate with them. Those within 0.3 eV can differ, since a flatter band nearby can outweigh that state.", "The rest of the states lies in shells that aren't named, such as most elements' outer s, or in no orbital, as between the atoms. Most metals' empty p shells aren't projected on, so their neighbours' counts and shares take in part of that weight.", "The remaining notes are on the crystal's structure and ground state.", "In a crystal of molecules, the gap in r²SCAN+rVV10 was typically 35 to 45% narrower than by G₀W₀ in our tests."], "caution": "Some of these results are doubtful; see the notes after them.", "values": {"filled_shells": {"C 2p": {"electrons_per_atom": 2.7, "centre_eV": -4.84, "lower_mark_eV": -9.5, "upper_mark_eV": -1.7}, "O 2p": {"electrons_per_atom": 4.5, "centre_eV": -3.32, "lower_mark_eV": -7.9, "upper_mark_eV": -0.1}, "N 2p": {"electrons_per_atom": 3.4, "centre_eV": -3.13, "lower_mark_eV": -7.8, "upper_mark_eV": -0.9}, "H 1s": {"electrons_per_atom": 0.8, "centre_eV": -4.85, "lower_mark_eV": -10.4, "upper_mark_eV": -0.9}}, "shares_within_0.3_eV_of_the_valence_band_top_percent": {"O 2p": 65, "H 1s": 19, "C 2p": 10, "N 2p": 3, "the rest": 2}, "shares_within_0.3_eV_of_the_conduction_band_bottom_percent": {"N 2p": 51, "C 2p": 46, "the rest": 3}, "shares_of_the_highest_filled_state_percent": {"O 2p": 63, "H 1s": 21, "C 2p": 12, "N 2p": 2, "the rest": 2}, "shares_of_the_lowest_empty_state_percent": {"N 2p": 52, "C 2p": 45, "the rest": 3}}, "structure": {"cell": {"a": 9.163, "b": 9.127, "c": 9.356, "alpha": 106.6, "beta": 111.23, "gamma": 103.66}, "sites": [["Li", "2i", 0.0402, 0.2899, 0.467], ["C", "2i", 0.0659, 0.0298, 0.8062], ["C", "2i", 0.1561, 0.5919, 0.217], ["C", "2i", 0.1766, 0.4654, 0.2694], ["C", "2i", 0.2088, 0.9699, 0.8483], ["C", "2i", 0.2236, 0.656, 0.1247], ["C", "2i", 0.2195, 0.0696, 0.4033], ["C", "2i", 0.2714, 0.3698, 0.2412], ["C", "2i", 0.3404, 0.2191, 0.5642], ["C", "2i", 0.3454, 0.3916, 0.8095], ["C", "2i", 0.3479, 0.8343, 0.722], ["O", "2i", 0.0846, 0.1111, 0.3143], ["O", "2i", 0.2055, 0.8812, 0.6933], ["O", "2i", 0.2423, 0.2736, 0.6399], ["N", "2i", 0.0234, 0.5676, 0.3614], ["N", "2i", 0.0589, 0.6518, 0.2765], ["N", "2i", 0.0916, 0.4542, 0.3598], ["N", "2i", 0.2836, 0.7104, 0.0522], ["N", "2i", 0.3546, 0.2977, 0.2171], ["H", "2i", 0.0548, 0.0891, 0.9195], ["H", "2i", 0.0867, 0.1187, 0.7513], ["H", "2i", 0.1691, 0.9663, 0.4316], ["H", "2i", 0.1957, 0.8882, 0.9127], ["H", "2i", 0.2609, 0.4224, 0.859], ["H", "2i", 0.2837, 0.0337, 0.328], ["H", "2i", 0.3295, 0.0757, 0.9305], ["H", "2i", 0.3412, 0.7729, 0.6002], ["H", "2i", 0.3459, 0.7495, 0.7842], ["H", "2i", 0.4094, 0.3193, 0.5423], ["H", "2i", 0.4217, 0.3385, 0.883], ["H", "2i", 0.4291, 0.5033, 0.8156], ["H", "2i", 0.4321, 0.1845, 0.6472], ["H", "2i", 0.4658, 0.9437, 0.7999]], "relaxed_in": "r²SCAN+rVV10", "starting_structure": "a measured one from the Crystallography Open Database"}, "ground_state": {"method": "r²SCAN+rVV10", "program": "our DFT code", "energy_above_hull_meV_per_atom": 320, "magnetic_order": "none"}, "notes_on_the_results": {"notes": ["What a shell has below the lowest energy that is counted, as in the 2s bands of N, O and F, is left out, so its count can be short. That limit may run through a band here, so the marks and centres of H 1s may depend on it.", "The remaining notes are on the crystal's structure and ground state.", "Its volume ends 6% smaller than in the measured structure from which it began. The calculation leaves out thermal and zero-point expansion."]}, "run_times": {"this_property": ["Our DFT code, r²SCAN+rVV10 single point with density of states (66 atoms, 48 k-points, 7×7×7 k-mesh for the density of states): 3.7 min on 16 vCPUs (AMD EPYC)."]}}